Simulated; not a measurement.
{"step": "CH2CHCH* → CHCHCH* + H*", "face": "Mo(110)", "about": "Part of a network of reactions for the thermal atomic layer deposition of Mo on itself. The slab was cut from the crystal at rev-vdW-DF2's lattice (a = 3.149 Å), and is 6.7 Å thick, with its lowest 50% of atoms held. In rev-vdW-DF2's tests of this slab with Cl, CO and an adatom, a finer k-mesh than the energies' moved an energy of adsorption by up to 0.03 eV (1.5%), a wider cell (where the site was the same) by 0.02 eV (0.8%), and more held layers by 0.02 eV (0.9%), where the percentages are of those energies' mean size. ", "method": "Plane-wave PAW DFT in our DFT code. rev-vdW-DF2 made the structures and vibrations, from starts that learned potentials proposed, and r²SCAN+rVV10, optB88-vdW and RPBE are single points on those structures. optB88-vdW is close kin to rev-vdW-DF2, so their agreement shows little, and RPBE has no dispersion, so it binds large fragments too weakly. A star marks what is adsorbed. Each fragment is alone in its cell on a clean face, where a film that grows is crowded and rough. Energies are electronic, with no zero-point energy unless they say so. The slab is Mo64, with its lowest 32 atoms held, in a cell of 1.12 nm² by 22.5 Å, with a dipole correction. Its k-mesh is 2×2 shifted for structures and 3×3 for energies, which are extrapolated from a Gaussian smearing of 0.2 eV. Each energy had a search for lower electronic states. rev-vdW-DF2's also tested for a magnet, and the other methods have spin only where it found one. Wavenumbers are with the slab held still, so by the reduced mass the stretch of a bond to one of its atoms is too low, by up to about half where that atom is much the lighter. Reactants and products are each at their lowest found, and apart, from runs that aren't among those timed here. Atoms count as bonded within 1.22 times the sum of their covalent radii plus 0.1 Å, and hollows of different stacking aren't told apart.", "search": "The learned potential PET-MAD began 18 scans and 40 guesses with the bonds half made, and refined the lowest, which it also tried at 24 other places. Another learned potential climbed from 32 copies of the lowest tops. DFT tried 4 of the lowest paths, and a lower one may exist. Moves between sites and conformers are taken to be faster than the step. One calculator jumped between all these structures, which is the likely cause of any warning on its trajectory's energy.", "known_errors": ["Against 15 barriers of small molecules on Ru, Rh, Ir and NiAl, derived from measurements (three are those of functionals that match molecular beams, one of them RPBE), the mean absolute error was 0.41 eV (46% of the mean size) in rev-vdW-DF2, 0.50 (55%) in r²SCAN+rVV10, 0.35 (39%) in optB88-vdW and 0.16 (18%) in RPBE. On average rev-vdW-DF2 put the 7 from the gas 0.56 eV (77%) too low, the 5 splittings on the surface 0.29 eV (31%) too low and the 3 recombinations 0.28 eV (22%) too high. In rev-vdW-DF2, 29 differences between them of over 0.2 eV (0.87 on average) were 58% off, and 86% had the right sign. So rev-vdW-DF2 missed our pass mark (0.2 eV and 25%, with differences under 50% off and 85% right in sign). RPBE met it. Trends between faces are barely tested. No measured case had a halogen, a precursor or a large ligand, or was on Mo or a silicide.", "A random 162 steps were searched again on PET-MAD alone, about three times as hard and from another seed. In rev-vdW-DF2 its top was over 0.1 eV lower (about 14% of a typical barrier) in 24, and that much higher in 11. Only 10 of the lower ones were converged saddles that lead to the products, and those were at most 0.5 eV lower.", "As a test of the program alone, VASP made r²SCAN+rVV10 single points on the same structures for 1099 steps of smaller fragments without spin. Its barriers differed from our DFT code's by a mean 0.004 eV (0.6% of their mean size), and by at most 0.03."], "outcome": "The top is a saddle that was converged on DFT's forces, with a negative curvature along its mode. DFT relaxations from its two sides gave the structures before and after it. Those could stop at 0.05 eV/Å, so either may be a shelf and no true minimum.", "top_above_the_reactants_eV": {"rev-vdW-DF2": 0.39, "r²SCAN+rVV10": 0.4, "optB88-vdW": 0.41, "RPBE": 0.4, "range": "0.02 eV, 5% of their mean size (0.02 eV without RPBE)"}, "reaction_energy_eV": {"rev-vdW-DF2": -0.43, "r²SCAN+rVV10": -0.51, "optB88-vdW": -0.37, "RPBE": -0.35, "range": "0.16 eV, 39% of their mean size (0.14 eV without RPBE)", "signs": "agree"}, "rates": {"about": "By transition-state theory, at kT/h over the highest in free energy of the top and the two sides, with no tunnelling, diffusion or count of equivalent paths. Where two fragments meet, a constant is per site, and is to be multiplied by both coverages. The adsorbate's atoms vibrate harmonically on a rigid slab, with imaginary modes and those under 50 cm⁻¹ raised to that, which understates the entropy of what is loosely bound.", "°C": [200, 300, 400], "forward": {"rev-vdW-DF2_zero_point_change_to_the_top_eV": -0.14, "rev-vdW-DF2_prefactor_over_the_top_at_300_°C_per_s": "1.1e+13", "log10_rate_constant_per_s": {"rev-vdW-DF2": [10.3, 10.8, 11.2], "r²SCAN+rVV10": [10.2, 10.7, 11.1], "optB88-vdW": [10.0, 10.6, 11.0], "RPBE": [10.1, 10.7, 11.1], "range": [0.3, 0.2, 0.2], "range_without_RPBE": [0.3, 0.2, 0.2]}}, "backward": {"rev-vdW-DF2_zero_point_change_to_the_top_eV": 0.02, "rev-vdW-DF2_prefactor_over_the_top_at_300_°C_per_s": "9.6e+12", "log10_rate_constant_per_s": {"rev-vdW-DF2": [4.0, 5.6, 6.7], "r²SCAN+rVV10": [3.0, 4.8, 6.0], "optB88-vdW": [4.4, 5.9, 7.0], "RPBE": [4.7, 6.1, 7.2], "range": [1.7, 1.3, 1.2], "range_without_RPBE": [1.4, 1.1, 1.0]}}}, "in_rev-vdW-DF2": {"apart": {"CH2CHCH*": "C to 3 Mo; H to 1 Mo (×2); C to 1 Mo; C to 2 Mo", "CHCHCH*": "C to 3 Mo (×3)", "H*": "H to 3 Mo"}, "along_the_path": {"before": {"eV_against_the_top_on_the_structures_mesh": -0.34, "parting_C5–H7_Å": 1.15, "bonded": "C to 3 Mo; H to 1 Mo (×2); C to 1 Mo; C to 2 Mo"}, "top": {"eV_against_the_top_on_the_structures_mesh": 0.0, "parting_C5–H7_Å": 1.53, "bonded": "C to 3 Mo; H to 1 Mo (×2); C to 1 Mo; C to 2 Mo"}, "after": {"eV_against_the_top_on_the_structures_mesh": -0.66, "parting_C5–H7_Å": 2.57, "bonded": "C to 3 Mo (×2); C to 1 Mo; H to 3 Mo"}}, "at_the_top": {"bonds_to_the_slab_Å": {"C1–Mo(s)": [2.17, 2.27, 2.29], "H2–Mo(s)": [2.13], "C3–Mo(s)": [2.3], "C5–Mo(s)": [2.17, 2.35], "H7–Mo(s)": [1.85]}, "own_bonds_Å": {"C1–H2": 1.14, "C1–C3": 1.44, "C3–H4": 1.1, "C3–C5": 1.43, "C5–H6": 1.1}, "bader_charge_e": -1.27, "bader_charges_e": {"C1": -0.65, "H2": -0.01, "C3": -0.12, "H4": 0.05, "C5": -0.43, "H6": 0.04, "H7": -0.14}, "work_function_eV": {"clean": 4.84, "with_it": 4.47}, "d_band_centre_of_the_bonded_atoms_when_clean_eV": -0.21, "largest_move_of_a_slab_atom_Å": 0.17, "wavenumbers_cm-1": "1060i 191 243 289 379 417 452 550 654 675 786 891 1006 1102 1178 1242 1345 1524 2580 2967 3019", "structure_Å": "C1 0.00 0.00 1.53; H2 -0.07 -1.00 2.07; C3 0.83 0.90 2.29; H4 1.35 0.54 3.18; C5 1.03 2.25 1.87; H6 1.65 2.84 2.57; H7 -0.37 2.81 1.59; Mo(s) -0.25 -1.71 0.07; Mo(s) -1.30 0.81 0.00; Mo(s) 1.63 0.80 0.13; Mo(s) 0.54 3.36 0.08"}}, "run_times": ["a search for a fragment's poses with the learned potential PET-MAD (71 atoms): 237 s on 16 vCPUs (AMD EPYC).", "a search for a step's saddles with the learned potential PET-MAD (71 atoms): 470 s on 16 vCPUs (AMD EPYC).", "rev-vdW-DF2 search for a saddle and its ends in our DFT code, with the learned potential PET-MAD choosing the steps, 2 runs (71 atoms): 537 to 728 s each on 16 vCPUs (AMD EPYC).", "rev-vdW-DF2 relaxation of a slab in our DFT code (64 atoms): 29 s on 16 vCPUs (AMD EPYC).", "rev-vdW-DF2 single point on a slab in our DFT code, with a search for lower electronic states, 3 runs (64 to 71 atoms): 19 to 371 s each on 16 vCPUs (AMD EPYC).", "r²SCAN+rVV10 single point on a slab in our DFT code, with a search for lower electronic states, 2 runs (64 to 71 atoms): 123 to 169 s each on 16 vCPUs (AMD EPYC).", "optB88-vdW single point on a slab in our DFT code, with a search for lower electronic states, 2 runs (64 to 71 atoms): 37 to 58 s each on 16 vCPUs (AMD EPYC).", "RPBE single point on a slab in our DFT code, with a search for lower electronic states, 2 runs (64 to 71 atoms): 32 to 60 s each on 16 vCPUs (AMD EPYC).", "searches for saddles and their ends with a learned potential, and not DFT (71 atoms): 16 s on one shared H100.", "rev-vdW-DF2 force constants of an adsorbate by finite differences in our DFT code, 2 runs (71 atoms): 344 to 357 s each on 16 vCPUs (AMD EPYC)."]}